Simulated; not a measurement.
{"formula": "HgCdSeS", "space_group": "R3m", "property": "electronic permittivity and Born charges", "method": {"name": "HSE06 perturbation theory, with the ions held, on the structure from r²SCAN+rVV10", "program": "dft", "known_error": "In our tests of HSE06 on 19 crystals without moments, the electronic permittivity was typically 2% from the measured one, and at worst 35% too low."}, "notes": ["The indices and the reflectance, at normal incidence, hold well below the gap and above the vibrations, and the polarisability is by Clausius and Mossotti's relation. A single permittivity is a mean over directions, and the single index and the reflectance follow from the mean electronic permittivity. The principal indices are listed lowest first, and the birefringence is their spread.", "Tensors have x along a and y in the plane of a and b, and a Born tensor is that of the atom at its site's listed position, with a row for each direction of the field.", "The structure's stability wasn't tested in HSE06.", "The remaining notes are on the crystal's structure and ground state.", "The ground state's two gaps alone don't show whether spin–orbit coupling has inverted the bands."], "caution": "Some of these results are doubtful; see the notes after them.", "structure": {"cell": {"a": 4.239, "c": 20.782}, "sites": [["Hg", "3a", 0, 0, 0], ["Cd", "3a", 0, 0, 0.4917], ["Se", "3a", 0, 0, 0.6192], ["S", "3a", 0, 0, 0.1227]], "relaxed_in": "r²SCAN+rVV10", "starting_structure": "a calculated one from the Alexandria database"}, "values": {"electronic_permittivity": 7.38, "refractive_index": 2.72, "principal_refractive_indices": [2.639, 2.754, 2.754], "birefringence": 0.115, "reflectance_below_the_gap": 0.213, "electronic_polarisability_Å3_per_formula_unit": 17.5, "electronic_permittivity_tensor": [[7.59, 0, 0], [0, 7.59, 0], [0, 0, 6.96]], "born_charges_e": [{"site": "Hg", "mean": 2.76, "tensor": [[2.88, 0, 0], [0, 2.88, 0], [0, 0, 2.52]]}, {"site": "Cd", "mean": 2.3, "tensor": [[2.21, 0, 0], [0, 2.21, 0], [0, 0, 2.49]]}, {"site": "Se", "mean": -2.58, "tensor": [[-2.71, 0, 0], [0, -2.71, 0], [0, 0, -2.34]]}, {"site": "S", "mean": -2.48, "tensor": [[-2.38, 0, 0], [0, -2.38, 0], [0, 0, -2.67]]}]}, "ground_state": {"method": "r²SCAN+rVV10", "program": "dft", "energy_above_hull_meV_per_atom": 37, "magnetic_order": "none"}, "notes_on_the_results": {"notes": ["Where the gap without exact exchange is narrow or closed, as it is here, HSE06's electronic permittivity can be far off.", "Spin–orbit coupling may invert the bands, and these values, which leave it out, could then be far off.", "The remaining notes are on the crystal's structure and ground state.", "In r²SCAN+rVV10, a gap as narrow as this crystal's is often half the real one, or less."]}, "run_times": {"this_property": ["HSE06 single point (4 atoms, 108 k-points): 14 s on 16 vCPUs (AMD EPYC).", "HSE06 DFPT permittivity and Born charges with their ground state (4 atoms, 108 k-points): 4.3 min on 16 vCPUs (AMD EPYC).", "HSE06 DFPT permittivity and Born charges with their ground state (4 atoms, 256 k-points, 864-point non-uniform k-mesh for the field's response in a reduced basis, 3×3×3 k-mesh for the exact exchange in that response): 7.5 min on 32 vCPUs (AMD EPYC).", "Together these used 5.2 vCPU-hours."]}}